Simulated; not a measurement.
{"formula": "Bi2O3", "space_group": "P2_1/c", "property": "relaxed structure and ground state", "method": {"name": "r²SCAN0", "program": "dft", "in_general": "The crystal is relaxed with density functional theory in a plane-wave PAW code, using r²SCAN0, a hybrid of r²SCAN with a quarter of exact exchange, with spin. DFT starts from a learned potential's guess (PET-MAD or PET-OMat) where that lies near the starting structure, and from the starting structure too where the guess goes far. A few collinear magnetic orders are tried wherever a moment survives, and the relaxation keeps the starting symmetry unless such an order lowers it. All this is at 0 K, for perfectly ordered crystals, without zero-point energy, spin–orbit coupling, a Hubbard U or long-range dispersion forces. Here r²SCAN relaxes each crystal first and searches its magnetic orders. r²SCAN0 then relaxes it again on a coarser k-mesh, and its energy is corrected to the usual mesh by the change that r²SCAN shows between the two. In HSE06, where we tested it, that leaves an error of about 2 meV per atom in an insulator, and up to 20 in a metal. Where both functionals give a crystal no moments and a gap of over 0.15 eV, and r²SCAN shows that the coarser mesh displaces its structure, that is corrected in the same way.", "caveats": ["Spin–orbit coupling, which is left out, may narrow this gap. In our tests on 266 insulators with bismuth, pooled over methods from PBE and r²SCAN to hybrids and G₀W₀, it took 0.45 eV off the gap in the median, and up to 1.7."]}, "structure": {"cell": {"a": 5.805, "b": 8.327, "c": 7.515, "beta": 113.24}, "sites": [["Bi", "4e", 0.0239, 0.1772, 0.3584], ["Bi", "4e", 0.4565, 0.5398, 0.7226], ["O", "4e", 0.2348, 0.5245, 0.9944], ["O", "4e", 0.2648, 0.5448, 0.37], ["O", "4e", 0.2762, 0.188, 0.2093]], "relaxed_in": "r²SCAN0", "starting_structure": "a measured one from the Crystallography Open Database", "before_relaxation": {"space_group": "P2_1/c", "cell": {"a": 5.844, "b": 8.157, "c": 7.503, "beta": 112.97}, "sites": [["Bi", "4e", 0.0227, 0.1837, 0.3615], ["Bi", "4e", 0.4599, 0.5426, 0.7238], ["O", "4e", 0.232, 0.5283, 0.9894], ["O", "4e", 0.2649, 0.5477, 0.3728], ["O", "4e", 0.2771, 0.1957, 0.2074]]}}, "values": {"volume_Å3_per_atom": 16.69, "density_g_per_cm3": 9.27, "formation_energy_eV_per_atom": -1.176, "band_gap_eV": 4.56, "least_direct_gap_eV": 4.71, "magnetic_order": "none"}, "measured": ["Measured at an unlisted temperature: a = 5.844 Å, b = 8.157 Å, c = 7.503 Å and β = 112.97° (Ivanov et al., Powder Diffraction 16, 227, 2001; COD 1526458). The relaxed volume is 1.4% larger. In the measured cell, the relaxed fractional coordinates put every atom within 0.07 Å of its measured place."], "notes_on_the_results": {"notes": ["Relaxed Bi₂O₃: space group P2_1/c, 20 atoms in the primitive cell, 16.69 Å³ per atom, 9.27 g/cm³", "Neighbours: Bi1 has 5 O (3 at 2.09 to 2.17 and 2 at 2.53 to 2.70 Å). Bi2 has 6 O at 2.12 to 2.81 Å. O1 has 4 Bi (2 at 2.09 to 2.24 and 2 at 2.53 to 2.81 Å, the nearest two 112° apart). O2 has 3 Bi (1 at 2.12, 1 at 2.17 and 1 at 2.44 Å, the nearest two 111° apart). O3 has 4 Bi (2 at 2.15 to 2.17 and 2 at 2.68 to 2.70 Å, the nearest two 111° apart). The shortest Bi–Bi distance is 3.52 Å.", "The strongest bonds, judged by their lengths, form a three-dimensional network, which would be layers without the Bi–O bonds of 2.68 Å or more.", "Formation energy: −1.176 eV per atom, from rhombohedral Bi (space group R-3m) and O₂ molecules.", "Magnetism: no moments.", "r²SCAN had relaxed the crystal to 16.70 Å³ per atom.", "Band gap (r²SCAN0): 4.56 eV, indirect, from a point near k = (0.14, 0, −0.53) to a point near k = (0, 0.11, 0). The least direct gap is 4.71 eV, at a point near k = (0.31, 0, 0.19). Spin–orbit coupling, which is left out, may narrow this gap. In our tests on 266 insulators with bismuth, pooled over methods from PBE and r²SCAN to hybrids and G₀W₀, it took 0.45 eV off the gap in the median, and up to 1.7. On this structure r²SCAN's gap is 2.97 eV, and its least direct gap is 3.13 eV. Here k is in the reciprocal axes of the conventional cell."]}, "run_times": {"this_calculation": ["r²SCAN single point, 2 runs (20 atoms): 6 s (20 k-points) and 64 s (36 k-points, spin-polarised) on 4 vCPUs.", "r²SCAN single point, 2 runs (20 atoms, 120 k-points): 7 to 9 s each on 16 vCPUs.", "r²SCAN relaxation (20 atoms, 36 k-points, 8 steps): 26 s on 16 vCPUs (Intel Xeon).", "r²SCAN0 relaxation (20 atoms, 20 k-points, 9 steps): 17 min on 16 vCPUs (Intel Xeon).", "r²SCAN single point with band energies, 3 runs (20 atoms, 36 k-points): from 9 s (bands at 86 k-points) to 10 s (bands at 54 k-points) on 16 vCPUs (AMD EPYC), summing to 29 s.", "r²SCAN0 single point with band energies (20 atoms, 36 k-points, bands at 6 k-points): 2.6 min on 16 vCPUs (AMD EPYC).", "Together these used 5.6 vCPU-hours."]}}